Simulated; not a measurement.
{"formula": "Ir2SnSb", "space_group": "Pmc2_1", "property": "Mössbauer parameters", "of": {"nucleus": "119Sn"}, "method": {"name": "r²SCAN", "program": "dft", "known_error": "In our tests its isomer shifts missed 27 measured ones by 0.12 mm/s on average, and its splittings were typically a quarter off, and too large for tin(II)."}, "notes": ["The parameters are for atoms at rest. Velocities are for the γ ray of 23.87 keV. The splitting has the sign of eQVzz, for the excited level's tabulated quadrupole moment Q of −132 mb (Stone, IAEA, INDC(NDS)-0833, 2021).", "The isomer shift is against CaSnO₃ or SnO₂, from the density at the nucleus by a straight line that is fitted to the measured shifts of 27 sites. How well it ranks similar crystals hasn't been tested.", "Spin–orbit coupling is left out, which can move the gradients at and beside Ir, Sn and Sb. In our tests it moved some heavy elements' by next to nothing, and Bi's in Bi₂Se₃ by over half."], "values": {"sites": {"Sn": {"isomer_shift_mm_per_s": 1.52, "quadrupole_splitting_mm_per_s": -0.84, "Vzz_1e21_V_per_m2": 9.7, "asymmetry": 0.56, "Vzz_axis": "at 86° to its shortest bond (to Ir)"}}}, "structure": {"cell": {"a": 3.984, "b": 6.685, "c": 5.72}, "sites": [["Ir", "2a", 0, 0.0327, 0], ["Ir", "2b", 0.5, 0.4657, 0.0075], ["Sn", "2a", 0, 0.34, 0.2966], ["Sb", "2b", 0.5, 0.1662, 0.707]], "relaxed_in": "r²SCAN", "starting_structure": "a calculated one from the Open Quantum Materials Database"}, "ground_state": {"method": "r²SCAN", "program": "dft", "energy_above_hull_meV_per_atom": 21, "magnetic_order": "none"}, "notes_on_the_results": {"notes": ["By Löwdin's projections, Sn's valence shell holds 1.42 s and 2.64 p electrons, of which the p orbital along the axis of Vzz holds 0.83 electrons, and the two across it 0.91 each on average. These counts move charge from anions to cations, so they compare only between sites with like neighbours, and to about 0.03 electron. In our tests an imbalance of under 0.2 electron followed the gradient poorly. In a few test crystals an s electron was worth about +3.6 mm/s of shift, and a p electron −0.4."]}, "run_times": {"this_property": ["r²SCAN single point with electric field gradients, 2 runs (8 atoms): 21 s (1,232 k-points) and 40 s (2,640 k-points) on 16 vCPUs (AMD EPYC).", "r²SCAN single point (8 atoms, 588 k-points): 45 s on 4 vCPUs (AMD EPYC).", "Together these used 19 vCPU-minutes."]}}